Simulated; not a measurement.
{"formula": "Pb2CdUO8", "space_group": "Cmmm", "property": "spin–orbit splittings at the band edges", "method": {"name": "r²SCAN with spin–orbit coupling", "program": "dft", "known_error": "In our tests on 11 semiconductors with no atom heavier than tellurium, r²SCAN's split-off energies were typically 5% under the measured ones (in Carrier and Wei, arXiv:cond-mat/0403409), while its gaps are usually too narrow, and its spin splittings have had only one test against measurement (Sakano et al., arXiv:1205.3005)."}, "notes": ["The bands, and so the gap, were made self-consistent with spin–orbit coupling, with no atom moved.", "The crystal has an inversion, which with time reversal keeps every level twofold, so no band's spins are split.", "Coordinates of k are in the reciprocal axes of the conventional cell.", "The remaining notes are on the crystal's structure and ground state.", "Where empty 5f levels set the gap, that in r²SCAN can be far narrower than a hybrid functional's, and we haven't tested it against measurement.", "With spin–orbit coupling a gap in r²SCAN is usually too narrow, so it needn't be nearer the real one than the gap without."], "values": {"r²SCAN_gap_without_the_coupling_eV": 1.53, "r²SCAN_gap_with_the_coupling_eV": 1.35, "valence_top_at": "zone-boundary point k = (0, 0, 0.5)", "conduction_bottom_at": "near k = (0, 0.22, 0)", "valence_spin_splitting_meV": 0, "valence_spin_splitting_coefficient_α_eV_Å": 0, "conduction_spin_splitting_meV": 0, "conduction_spin_splitting_coefficient_α_eV_Å": 0}, "structure": {"cell": {"a": 7.214, "b": 7.209, "c": 6.67}, "sites": [["Pb", "4k", 0, 0, 0.2459], ["Cd", "2b", 0.5, 0, 0], ["U", "2c", 0.5, 0, 0.5], ["O", "4g", 0.1912, 0, 0], ["O", "4h", 0.1934, 0, 0.5], ["O", "8n", 0, 0.3072, 0.279]], "relaxed_in": "r²SCAN", "starting_structure": "a calculated one from the Alexandria database"}, "ground_state": {"method": "r²SCAN", "program": "dft", "energy_above_hull_meV_per_atom": 40, "magnetic_order": "none"}, "notes_on_the_results": {"notes": ["Without the coupling, neither edge is a threefold level that lies clear of the other bands, so no split-off energy is given."]}, "run_times": {"this_property": ["r²SCAN+SOC single point with band energies (12 atoms, 72 k-points, with a search for the band edges over many further k-points): 20 s on 16 vCPUs (Intel Xeon)."]}}